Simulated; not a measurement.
{"formula": "FeB2O4", "space_group": "P-1", "property": "infrared spectrum", "method": {"name": "r²SCAN+U (U = 2.5 eV on Fe), from the harmonic vibrations at Γ and the Born charges, with those charges from Berry phases, and with the electronic permittivity in HSE06", "program": "dft", "known_error": "In our tests of r²SCAN on 200 measured infrared and Raman lines of 41 crystals, half of the frequencies were within 1.6% and nine in ten within 7%, soft ones worst, but no intensity was compared with a measurement; none of those tests was on a magnet."}, "notes": ["In our tests HSE06's electronic permittivity was 5% below the measured one in MnO, and 7 to 25% below PBEsol+U's in four oxides.", "By symmetry, the optical modes are 21Ag, seen in Raman spectra alone; and 18Au, seen in infrared spectra alone.", "Only a few kinds of bond are examined in naming a mode's motion, so it may also stretch others.", "The lines are at their harmonic, transverse frequencies. Stability away from Γ wasn't calculated. Intensities are areas, averaged over directions and for a mole of the formula as it's written. A relative one has the largest as 100, and is null where symmetry forbids the line. Only the main shares of the kinetic energy are given.", "The remaining notes are on the crystal's structure and ground state.", "In our tests on oxides, the gap in r²SCAN with a U missed measured ones by 0.5 eV on average, and was about as often too wide as too narrow.", "r²SCAN+U can choose the wrong magnetic order, or give one to a crystal that really has none."], "values": {"infrared_active_lines": 18, "strongest_line_cm-1": 1008, "its_intensity_km_per_mol": 1838, "total_intensity_km_per_mol": 6332, "highest_polar_longitudinal_frequency_cm-1": 1246, "lines": [{"frequency_cm-1": 167, "symmetry": "Ag", "relative_intensity": null, "raman_active": true, "kinetic_energy": "Fe 96%"}, {"frequency_cm-1": 175, "symmetry": "Ag", "relative_intensity": null, "raman_active": true, "kinetic_energy": "Fe 95%"}, {"frequency_cm-1": 204, "symmetry": "Au", "relative_intensity": 10, "raman_active": false, "kinetic_energy": "Fe 58%, O 34%"}, {"frequency_cm-1": 221, "symmetry": "Au", "relative_intensity": 9, "raman_active": false, "kinetic_energy": "Fe 58%, O 33%"}, {"frequency_cm-1": 232, "symmetry": "Ag", "relative_intensity": null, "raman_active": true, "kinetic_energy": "Fe 95%"}, {"frequency_cm-1": 255, "symmetry": "Au", "relative_intensity": 13, "raman_active": false, "kinetic_energy": "Fe 49%, O 47%"}, {"frequency_cm-1": 282, "symmetry": "Ag", "relative_intensity": null, "raman_active": true, "kinetic_energy": "O 79%, B 21%"}, {"frequency_cm-1": 340, "symmetry": "Au", "relative_intensity": 0, "raman_active": false, "kinetic_energy": "O 90%"}, {"frequency_cm-1": 346, "symmetry": "Au", "relative_intensity": 2, "raman_active": false, "kinetic_energy": "O 93%"}, {"frequency_cm-1": 347, "symmetry": "Ag", "relative_intensity": null, "raman_active": true, "kinetic_energy": "O 93%"}, {"frequency_cm-1": 380, "symmetry": "Au", "relative_intensity": 2, "raman_active": false, "kinetic_energy": "O 81%"}, {"frequency_cm-1": 399, "symmetry": "Ag", "relative_intensity": null, "raman_active": true, "kinetic_energy": "O 81%, B 17%"}, {"frequency_cm-1": 424, "symmetry": "Ag", "relative_intensity": null, "raman_active": true, "kinetic_energy": "O 90%"}, {"frequency_cm-1": 446, "symmetry": "Ag", "relative_intensity": null, "raman_active": true, "kinetic_energy": "O 79%, B 17%"}, {"frequency_cm-1": 451, "symmetry": "Au", "relative_intensity": 6, "raman_active": false, "kinetic_energy": "O 91%"}, {"frequency_cm-1": 492, "symmetry": "Au", "relative_intensity": 0, "raman_active": false, "kinetic_energy": "O 92%"}, {"frequency_cm-1": 562, "symmetry": "Ag", "relative_intensity": null, "raman_active": true, "kinetic_energy": "O 92%"}, {"frequency_cm-1": 589, "symmetry": "Ag", "relative_intensity": null, "raman_active": true, "kinetic_energy": "O 62%, B 37%"}, {"frequency_cm-1": 601, "symmetry": "Ag", "relative_intensity": null, "raman_active": true, "kinetic_energy": "O 83%, B 17%", "motion": "stretches B–O"}, {"frequency_cm-1": 628, "symmetry": "Ag", "relative_intensity": null, "raman_active": true, "kinetic_energy": "O 75%, B 25%", "motion": "stretches B–O"}, {"frequency_cm-1": 639, "symmetry": "Au", "relative_intensity": 3, "raman_active": false, "kinetic_energy": "O 84%, B 16%"}, {"frequency_cm-1": 649, "symmetry": "Ag", "relative_intensity": null, "raman_active": true, "kinetic_energy": "B 70%, O 30%"}, {"frequency_cm-1": 698, "symmetry": "Au", "relative_intensity": 3, "raman_active": false, "kinetic_energy": "O 88%"}, {"frequency_cm-1": 707, "symmetry": "Ag", "relative_intensity": null, "raman_active": true, "kinetic_energy": "O 59%, B 41%"}, {"frequency_cm-1": 732, "symmetry": "Au", "relative_intensity": 12, "raman_active": false, "kinetic_energy": "O 85%, B 15%"}, {"frequency_cm-1": 771, "symmetry": "Au", "relative_intensity": 45, "raman_active": false, "kinetic_energy": "B 64%, O 36%", "motion": "stretches B–O"}, {"frequency_cm-1": 790, "symmetry": "Ag", "relative_intensity": null, "raman_active": true, "kinetic_energy": "O 98%"}, {"frequency_cm-1": 853, "symmetry": "Ag", "relative_intensity": null, "raman_active": true, "kinetic_energy": "O 75%, B 25%", "motion": "stretches B–O"}, {"frequency_cm-1": 855, "symmetry": "Ag", "relative_intensity": null, "raman_active": true, "kinetic_energy": "O 96%"}, {"frequency_cm-1": 887, "symmetry": "Au", "relative_intensity": 14, "raman_active": false, "kinetic_energy": "B 67%, O 33%", "motion": "stretches B–O"}, {"frequency_cm-1": 932, "symmetry": "Au", "relative_intensity": 48, "raman_active": false, "kinetic_energy": "B 77%, O 23%", "motion": "stretches B–O"}, {"frequency_cm-1": 959, "symmetry": "Au", "relative_intensity": 31, "raman_active": false, "kinetic_energy": "B 68%, O 31%", "motion": "stretches B–O"}, {"frequency_cm-1": 974, "symmetry": "Ag", "relative_intensity": null, "raman_active": true, "kinetic_energy": "B 57%, O 43%", "motion": "stretches B–O"}, {"frequency_cm-1": 982, "symmetry": "Au", "relative_intensity": 29, "raman_active": false, "kinetic_energy": "O 73%, B 27%", "motion": "stretches B–O"}, {"frequency_cm-1": 1008, "symmetry": "Au", "relative_intensity": 100, "raman_active": false, "kinetic_energy": "B 60%, O 40%", "motion": "stretches B–O"}, {"frequency_cm-1": 1082, "symmetry": "Ag", "relative_intensity": null, "raman_active": true, "kinetic_energy": "B 91%", "motion": "stretches B–O"}, {"frequency_cm-1": 1094, "symmetry": "Au", "relative_intensity": 18, "raman_active": false, "kinetic_energy": "B 88%", "motion": "stretches B–O"}, {"frequency_cm-1": 1099, "symmetry": "Ag", "relative_intensity": null, "raman_active": true, "kinetic_energy": "B 90%", "motion": "stretches B–O"}, {"frequency_cm-1": 1126, "symmetry": "Ag", "relative_intensity": null, "raman_active": true, "kinetic_energy": "B 63%, O 37%", "motion": "stretches B–O"}]}, "structure": {"cell": {"a": 4.434, "b": 5.5, "c": 5.657, "alpha": 120.13, "beta": 89.89, "gamma": 105.55}, "sites": [["Fe", "2i", 0.255, 0.5054, 0.1626], ["B", "2i", 0.121, 0.1231, 0.4184], ["B", "2i", 0.3775, 0.8759, 0.797], ["O", "2i", 0.0215, 0.2059, 0.6975], ["O", "2i", 0.0374, 0.7812, 0.728], ["O", "2i", 0.462, 0.2177, 0.4403], ["O", "2i", 0.4789, 0.7933, -0.0043]], "relaxed_in": "r²SCAN+U (U = 2.5 eV on Fe)", "starting_structure": "a calculated one from the Materials Project"}, "ground_state": {"method": "r²SCAN+U", "program": "dft", "energy_above_hull_meV_per_atom": 17, "magnetic_order": "antiferromagnetic"}, "notes_on_the_results": {"notes": ["The Born charges, as means over directions and each element's atoms, are 2.46 for Fe, 2.46 for B and −1.85 for O. A line's dipole needn't follow from the mean Born charges, since their principal values run from −2.51 to −1.07 for O."]}, "run_times": {"this_property": ["r²SCAN+U finite-difference Γ-point phonons with their ground state (28 atoms, 48 k-points, spin-polarised): 28 min on 16 vCPUs (Intel Xeon).", "r²SCAN+U single point with Berry-phase polarisation, 43 runs (28 atoms, 48 k-points, spin-polarised): 11 to 45 s each on 16 vCPUs, summing to 21 min.", "HSE06 single point (28 atoms, 12 k-points, spin-polarised): 2.7 min on 16 vCPUs (Intel Xeon).", "HSE06 DFPT permittivity and Born charges with their ground state (28 atoms, 12 k-points, spin-polarised): 14 min on 16 vCPUs (Intel Xeon).", "Together these used 17 vCPU-hours."]}}